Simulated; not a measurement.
{"formula": "Zr2SiSb3", "space_group": "P-4m2", "property": "plasma frequency and Fermi velocity", "method": {"name": "r²SCAN", "program": "The DFT code and BoltzTraP2 26.3.1", "known_error": "In our tests on 28 metals, its plasma frequencies missed the measured ones by 13% in the median and were mostly too high, most of all in the magnets Fe and FeSn, at 1.7 and 2.6 times the measured."}, "notes": ["BoltzTraP2 interpolated the bands from 360 irreducible k-points. The sums over the Fermi surface are at 300 K, without spin–orbit coupling. The plasma frequency is Drude's, unscreened. All electrons are taken to have one mean free path λ, which isn't calculated. Correlations that make electrons heavier are left out."], "structure": {"cell": {"a": 3.912, "c": 8.7}, "sites": [["Zr", "2g", 0, 0.5, 0.2538], ["Si", "1a", 0, 0, 0], ["Sb", "1b", 0.5, 0.5, 0], ["Sb", "2g", 0, 0.5, 0.6129]], "relaxed_in": "r²SCAN", "starting_structure": "a calculated one, made by putting other elements into a structure from the Materials Project or the Crystallography Open Database and relaxing it with the learned potential PET-OMat"}, "values": {"plasma_frequency_eV": 3.42, "rms_fermi_velocity_1e5_m_per_s": 6.28, "resistivity_times_mean_free_path_1e-16_ohm_m2": 27.4, "lowest_plasma_frequency_eV": 1.78, "highest_plasma_frequency_eV": 4.0, "resistivity_times_mean_free_path_along_best_axis_1e-16_ohm_m2": 20.3, "resistivity_times_mean_free_path_along_worst_axis_1e-16_ohm_m2": 93.1}, "ground_state": {"method": "r²SCAN", "program": "dft", "energy_above_hull_meV_per_atom": 13, "magnetic_order": "none"}, "notes_on_the_results": {"notes": ["The plasma frequency is 4.00 eV in the ab plane and 1.78 along c, with a root mean square of 3.42. On their own k-mesh, these sums have 0.25 states per eV and atom at the Fermi level.", "The resistivity times λ is 20.3 × 10⁻¹⁶ Ω m² in the ab plane and 93.1 along c, with a harmonic mean of 27.4."]}, "run_times": {"this_property": ["r²SCAN single point with band energies, 2 runs (6 atoms, 300 k-points): 15 s (bands at 72 k-points) and 17 s (bands at 164 k-points) on 4 vCPUs (AMD EPYC).", "r²SCAN single point with band energies, 3 runs (6 atoms, 300 k-points): from 8 s to 10 s (both of those: bands at 320 k-points) on 16 vCPUs (AMD EPYC), summing to 27 s.", "BoltzTraP2, band interpolation and Boltzmann transport, 3 runs (6 atoms, 4 bands): from 4 s (72 irreducible k-points) to 5 s (360 irreducible k-points) on 4 vCPUs (AMD EPYC), summing to 13 s.", "Together these used 10 vCPU-minutes."]}}